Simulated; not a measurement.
{"formula": "Sc3GaO6", "space_group": "R-3", "property": "point defect", "of": {"defect": "Zr on Sc's site"}, "method": {"name": "r²SCAN supercell at one k-point, searched from several starting structures in PBEsol, corrected for its size, and set against HSE06's band edges", "program": "VASP 6.6.1, with our DFT code for the band edges and the permittivity, and pydefect 0.10.1 for the correction", "known_error": "Twenty donors' levels were 0.15 eV from measured ones on average, but the seven deeper than 0.1 eV were 0.4 off and the worst 1.4; formation energies were 0.5 eV off for Schottky and Frenkel pairs, nearly all in halides, and a like calculation of neutral oxygen vacancies was 0.8 eV off."}, "notes": ["Charges from +1 to −1 were calculated, in a supercell of 80 atoms whose images lie 10.2 Å apart. There, at one mean-value k-point, away from Γ, VASP relaxed eight defect structures with PBEsol, and then, with r²SCAN, the best at each charge that the defect held. A relaxation stops, often at its first step in the second functional, once it is predicted to gain under 4 meV more in the first or 8 meV in the second, and that gain is counted. One that runs out of steps may have up to 50 meV left. The size correction (after Kumagai and Oba) uses a static permittivity of 12.9 to 14.4 by axis.", "The remaining notes are on the crystal's structure and ground state.", "The gap in r²SCAN is typically 20 to 30% too narrow, by our tests."], "caution": "Some of these results are doubtful; see the notes after them.", "structure": {"cell": {"a": 8.773, "c": 10.228}, "sites": [["Sc", "18f", 0.0421, 0.2673, 0.2057], ["Ga", "3a", 0, 0, 0], ["Ga", "3b", 0, 0, 0.5], ["O", "18f", 0.0253, 0.2077, 0.4006], ["O", "18f", 0.0272, 0.1867, 0.8791]], "relaxed_in": "r²SCAN", "starting_structure": "a calculated one from the Alexandria database"}, "values": {"host_band_gap_eV": 6.26, "stable_charges": [1, 0], "further_charges_may_be_stable": true, "transition_levels": [{"charges": "+1/0", "above_valence_band_eV": 5.43, "below_conduction_band_eV": 0.83, "kind": "electron localised at the defect"}], "formation_energy_with_fermi_level_at_valence_band_top_eV": {"+1": -3.38, "0": 2.04}, "formation_energy_with_fermi_level_in_mid_gap_eV": -0.25, "growth_for_these_energies": {"favours_the_defect": "most", "chemical_potentials_from_elements_at_0_K_eV": {"Zr": -4.5, "Sc": -4.6}, "in_equilibrium_with": ["the phases into which the crystal would decompose, in its place", "solid Sc₂O₃ from the Materials Project", "solid GaO from our own calculations", "solid ZrO₂ from the Materials Project"]}, "unpaired_electrons": {"+1": 0, "0": 1}, "capture_of_a_carrier": {"charge_before": 0, "captures": "hole", "zero_phonon_line_eV": 5.43, "relaxation_energy_eV": 0.79, "mean_phonon_energy_meV": 76, "huang_rhys_factor": 10.5, "classical_barrier_to_nonradiative_capture_eV": 6.75, "emission_peak_if_radiative_eV": 4.63, "emission_width_at_300_K_eV": 0.61}}, "ground_state": {"method": "r²SCAN", "program": "our DFT code", "energy_above_hull_meV_per_atom": 11, "magnetic_order": "none"}, "notes_on_the_results": {"notes": ["Aligned by the mean electrostatic potential, HSE06's valence-band top lies 0.72 eV below r²SCAN's, and its conduction-band bottom 0.58 eV above r²SCAN's, whose gap is 4.96 eV with the supercell's settings. Unless it is said below, a deep level stays put while those edges move, so its depth changes by that edge's shift.", "At the level (+1/0) the electron is localised on a single Zr (one with 6 O neighbours). Its energy is taken from the orbital that it fills, in the distorted cell with that orbital empty, since r²SCAN would spread it out, and moves with the conduction-band bottom from r²SCAN to HSE06. It isn't known whether the defect can turn negative, since no starting structure put a second electron into the first one's distortion.", "At a charge of +1, it has 6 O at 2.04 to 2.16 Å, where Sc had 6 O at 2.05 to 2.18 Å. At a charge of 0 the defect has the localised electron. 59% of its orbital is on one Zr, with 10% on one Sc nearby. The Zr's 6 bonds to O, of 2.04 to 2.16 Å, lengthen by between 0.02 and 0.07 Å.", "These energies put the crystal 11 meV per atom above its competing phases of other formulas, which is within the functional's error, so it is taken as level with them, which narrows the chemical potentials' range or fixes them.", "At a charge of 0 the defect can capture a hole from the valence-band top, which frees 5.43 eV. The atoms then move, by 1.0 amu^½ Å in mass-weighted distance, and give 0.79 eV to phonons, so the emission peaks at 4.63 eV. Of that relaxation, 0.34 eV is the correction for the cell's size, mostly for the ions' polarisation beyond it. The motion and its forces are only those within the cell. By the forces that set off that motion, the phonons' mean energy is 76 meV, and so the Huang–Rhys factor is 10. That makes the band 0.58 eV wide at half its height in the cold, and 0.61 eV at 300 K. The two states' parabolas cross 6.8 eV up, which is the classical barrier to capture without light. Any error in HSE06's gap passes into these energies. Stiff modes rule the phonons' mean energy, so the Huang–Rhys factor is a lower bound. The hole is taken from its band's edge, though by this method it first traps itself in this crystal, by 0.46 eV, which would lower the zero-phonon line by as much. In our tests in GaN, this method's emission peaks were 0.15 to 0.9 eV too low.", "Where Zr has a partly filled d or f shell, its levels are less sure, since r²SCAN misplaces such a shell. At a charge of −1 the extra electrons spread widely from each of the search's usual starting structures that settled in PBEsol, whose conduction band lies too low. A DX centre isn't ruled out.", "By this method an electron also traps itself in the perfect crystal, by perhaps 0.24 eV, so no more than the rest of its depth binds it to the defect.", "O₂ is taken as no richer than at 1000 K and 1 bar, and all else is at 0 K. With the Fermi level less than 3.38 eV above the valence-band top its energy is below zero, so it would form until it had pushed the Fermi level back.", "Only the nearest neighbours are listed, so longer bonds may be left out. HSE06 often makes so wide a gap too narrow, by a few tenths of an eV or, in the widest, by over 2 eV, so levels may lie further from one edge or both than is given, and one just inside the true gap may be missed. The edges' error also passes into the formation energies of charged states, and of those with a shallow or localised carrier.", "The remaining notes are on the crystal's structure and ground state.", "Learned potentials relaxed some other structures of this formula and put them higher, and DFT didn't calculate them, so one may still be lower."]}, "run_times": {"this_property": ["Our DFT code, r²SCAN single point (20 atoms, 54 k-points): 9 s on 4 vCPUs (Intel Xeon Platinum 8259CL).", "Our DFT code, HSE06 single point with band energies (20 atoms, 3×3×3 k-mesh, bands at 4 k-points): 95 s on 16 vCPUs (Intel Xeon).", "Our DFT code, r²SCAN single point with band energies (20 atoms, 81 k-points, bands at 4 k-points): 8 s on 4 vCPUs (Intel Xeon 6975P-C).", "Our DFT code, r²SCAN DFPT Γ-point phonons, permittivity and Born charges with their ground state (20 atoms, 54 k-points, further k-points of its own for the field's response): 75 s on 4 vCPUs (AMD EPYC 9R45).", "pydefect, finite-size charge corrections, 14 runs: 2 to 3 s each on 4 vCPUs, summing to 32 s.", "Its runs, timed or not, include those on the perfect crystal, and any on an element, but not those behind its hull of competing phases."]}}